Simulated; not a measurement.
{"material": "amorphous Si oxynitride with 26% N", "nominal_atomic_percent": {"N": 16.61, "O": 47.28, "Si": 36.1}, "how_its_cells_were_made": "The learned potential PET-MAD-S 1.6 cooled 6 melts of about 98 atoms (starting temperature 3800 to 4400 K) at 85 to 97 K/ps, with its pressure corrected to DFT's, to 45% of their starting temperature, and then to 300 K in a few ps. VASP, in r²SCAN+rVV10 without spin, then relaxed each glass's atoms and volume at 0 K. Springs kept the hot anions from pairing. So fast a quench leaves more disorder than a real glass has, and the composition may really crystallise or unmix.", "cell": "Number 3 of 6. One cell's values scatter about the glass's.", "atoms_in_the_cell": {"N": 16, "O": 46, "Si": 35}, "structure": {"method": "A learned potential's quench, last relaxed in r²SCAN+rVV10 by our DFT code.", "cubic_cell_side_angstrom": 10.866, "positions_angstrom": {"N": [[7.12, 7.67, 7.79], [4.27, 9.35, 4.57], [7.06, 5.37, 9.43], [6.73, 2.45, 10.34], [2.62, 5.49, 1.19], [4.48, 7.15, 2.61], [0.14, 10.37, 5.88], [4.82, 6.07, 7.7], [5.28, 9.0, 0.58], [4.15, 4.26, 9.49], [6.54, 2.23, 5.73], [5.35, 0.6, 0.89], [2.39, 2.06, 8.7], [8.97, 9.57, 3.87], [4.82, 6.32, 10.75], [5.03, 3.79, 1.14]], "O": [[3.53, 2.13, 0.09], [4.05, 4.63, 3.45], [10.43, 3.28, 2.31], [10.62, 1.11, 4.07], [3.2, 10.15, 2.11], [0.26, 3.6, 7.92], [10.41, 9.6, 10.78], [6.71, 4.89, 3.12], [8.32, 2.19, 3.41], [9.96, 0.72, 1.73], [9.22, 5.64, 7.76], [0.71, 7.26, 1.92], [9.21, 5.66, 2.36], [8.95, 3.27, 6.56], [1.67, 8.93, 3.74], [7.03, 10.57, 9.85], [1.3, 2.01, 6.15], [0.33, 9.0, 8.39], [0.92, 7.28, 10.28], [8.92, 9.99, 7.77], [4.51, 0.53, 6.2], [6.7, 0.26, 3.75], [5.63, 2.52, 3.3], [8.42, 4.01, 0.71], [8.97, 8.24, 6.09], [6.71, 9.81, 6.17], [6.44, 8.68, 3.29], [7.7, 10.06, 1.5], [6.98, 6.91, 1.46], [5.12, 1.96, 8.28], [9.2, 7.49, 9.55], [3.92, 3.18, 6.7], [8.02, 6.95, 4.02], [10.62, 7.32, 4.37], [0.05, 5.08, 0.46], [2.15, 6.33, 3.84], [7.72, 1.41, 8.02], [2.37, 0.45, 4.31], [0.06, 0.84, 8.13], [8.68, 0.81, 5.67], [8.9, 3.49, 9.18], [3.09, 10.55, 10.37], [5.59, 7.21, 5.34], [0.93, 1.07, 10.8], [9.18, 1.05, 10.2], [4.66, 8.8, 7.19]], "Si": [[1.14, 6.28, 0.69], [5.5, 7.36, 7.02], [8.13, 6.55, 8.66], [6.84, 1.82, 4.07], [5.28, 5.64, 9.19], [10.62, 8.31, 9.77], [9.57, 4.07, 7.84], [10.52, 10.22, 7.56], [7.86, 8.98, 7.03], [9.67, 10.72, 4.88], [7.67, 1.18, 9.6], [5.07, 1.99, 6.62], [0.98, 2.15, 7.75], [9.78, 1.9, 2.79], [2.44, 1.19, 10.2], [10.35, 0.34, 0.18], [7.69, 6.1, 2.68], [5.15, 7.99, 3.99], [3.29, 5.9, 2.78], [9.77, 4.5, 1.42], [5.39, 4.01, 2.77], [7.65, 3.92, 10.14], [6.47, 10.23, 0.46], [9.16, 7.94, 4.54], [7.46, 9.87, 3.09], [5.21, 2.23, 0.36], [2.95, 9.92, 3.68], [3.97, 4.86, 0.24], [5.04, 9.88, 6.05], [5.41, 7.35, 1.09], [1.06, 7.47, 3.48], [4.09, 10.26, 0.77], [3.82, 3.02, 8.37], [7.99, 1.97, 6.57], [1.08, 0.78, 5.18]]}}, "density": {"method": "The volume that VASP's r²SCAN+rVV10 gave after the learned potential's quench.", "known_error": "It was 4% from the measured density (root mean square) in 45 oxide glasses and dense films.", "g_per_cm3": 2.52}, "thermal_conductivity": {"method": "Calculated by the harmonic theory of Allen and Feldman, in r²SCAN+rVV10 without spin, by our plane-wave PAW DFT code. That relaxed the cell's atoms again at its volume, to 0.003 eV/Å, and found its force constants by perturbation theory, at 500 eV and Γ. They were interpolated to 4×4×4 wavevectors, with the long-ranged forces of the Born charges. A mode's diffusivity sums its couplings to the others by the heat flux, and we gave that sum's delta function a Gaussian's standard deviation of 1.7 meV, which is four spacings of the lower half of the modes. The modes have Bose–Einstein statistics, and the structure is frozen at every temperature. Anharmonicity, the long free paths of sound waves, any electrons' heat and a film's interfaces are left out.", "known_error": "It usually reads low, and it failed its check on films. For about 55 bulk oxide glasses at room temperature, it gave a median 0.8 of the measured value, and 0.65 to 1.1 for eight in ten. About a quarter of those were measured as diffusivities, which we multiplied by our own heat capacities. For 19 oxide and nitride films the median was 0.8 too, but that range was 0.5 to 1.6, and it predicted the changes between one laboratory's films no better than assuming none. In–Zn and In–Ga–Zn oxides read 0.45 to 0.75, and no oxide of Hf or Zr could be checked. Other temperatures are nearly unchecked, and the cold values can be much lower still, as Si₃N₄'s was at 100 K.", "at_300_k_w_per_m_k": 1.01, "along_x_y_and_z_at_300_k_w_per_m_k": [1.02, 1.03, 0.975], "by_temperature_w_per_m_k": {"100 K": 0.422, "150 K": 0.641, "200 K": 0.801, "250 K": 0.919, "300 K": 1.01, "400 K": 1.13, "500 K": 1.21, "600 K": 1.26}}, "dielectric_response": {"method": "Perturbation theory in r²SCAN+rVV10 by our DFT code, on a shifted 2×2×2 mesh, with the ions' part from the harmonic modes at Γ. One soft mode can dominate that part in a cell.", "known_error": "These weren't themselves checked against measurements. In 356 oxide cells both constants were a median 2% above those of a method in VASP, whose static constant erred by about 25% against measured oxides. That one was 1.6 to 1.8 times too high for five of nine films with much La or Zr, and only 0.4 to 0.6 of the four highest measured constants, those of Nb₂O₅, SrTa₂O₆, LaLuO₃ and a bismuth borate.", "electronic_dielectric_constant": 2.6, "static_dielectric_constant": 4.88, "mean_born_charges_e": {"N": -2.06, "O": -1.72, "Si": 3.2}}, "run_times": ["r²SCAN+rVV10 relaxation, perturbation theory with a field and Allen–Feldman sums in our DFT code (97 atoms): 326 s on 16 vCPUs (AMD EPYC)."]}